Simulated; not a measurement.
{"formula": "LiTlCuF6", "space_group": "P-31c", "property": "refractive index and optical absorption", "method": {"name": "r²SCAN by independent particles, moved to HSE06's gap, without excitons, local fields, phonons or spin–orbit coupling", "program": "dft", "known_error": "We have no test on magnets, and in our tests on 54 other crystals with direct gaps over 1.2 eV, it missed the refractive index measured below the gap by 3% on average."}, "notes": ["The onsets share the error of HSE06's gap. In our tests on 44 magnetic insulators of 3d metals, HSE06 missed the measured gap, mostly an edge of absorption, by 0.7 eV on average, and was usually too wide.", "The remaining notes are on the crystal's structure and ground state.", "r²SCAN can choose the wrong magnetic order, or give one to a crystal that really has none."], "caution": "Some of these results are doubtful; see the notes after them.", "structure": {"cell": {"a": 5.125, "c": 9.534}, "sites": [["Li", "2c", "1/3", "2/3", 0.25], ["Tl", "2b", 0, 0, 0], ["Cu", "2d", "2/3", "1/3", 0.25], ["F", "12i", 0, 0.3471, 0.6344]], "relaxed_in": "r²SCAN", "starting_structure": "a calculated one from the Alexandria database"}, "values": {"refractive_index_at_long_wavelengths": 1.62, "electronic_permittivity": 2.63, "refractive_index_at_589_nm": 1.65, "refractive_index_at_589_nm_by_polarisation": {"across c": 1.65, "along c": 1.66}, "birefringence_at_long_wavelengths": 0.025, "birefringence_at_589_nm": 0.037, "abbe_number": 24, "onset_of_direct_absorption_at_1_per_μm_eV": 3.26, "onset_above_band_gap_eV": 0.02, "onset_of_direct_absorption_at_10_per_μm_eV": 4.53, "direct_absorption_at_589_nm_per_μm": 0, "efficiency_of_an_ideal_solar_cell_0.5_μm_thick_by_direct_absorption_percent": 2.1}, "ground_state": {"method": "r²SCAN", "program": "dft", "energy_above_hull_meV_per_atom": 22, "magnetic_order": "antiferromagnetic"}, "notes_on_the_results": {"notes": ["Every transition is moved up by 2.21 eV, which makes the least direct gap 3.24 eV, as in HSE06. That is also its band gap.", "The transition across r²SCAN's least direct gap, at Γ, is forbidden or nearly so: its Kane energy 2|p|²/m is under 0.01 eV. No transition at that point up to 3.0 eV higher has a mean Kane energy of 1 eV.", "Some polarisation reaches 1 per μm at 3.25 eV, and at 4.00 eV all of them do, a spread of 0.75 eV. By axis, it is first reached at 3.25 eV across c and 3.48 eV along c. In between, the strongest absorption falls back to 1.2 per μm, at 3.64 eV.", "Up to 10 eV, the mean ε₂, smoothed by 0.1 eV, has peaks of 0.32 at 3.4 eV, 1.1 at 4.7 eV, 0.85 at 5.4 eV and 1.8 at 7.8 eV.", "The shift exceeds the gap that it corrects, so the strength of the absorption near the edge is uncertain. Where that absorption is strong, the index is uncertain too, even at long wavelengths. In a magnet one shift for all transitions is crude, and those within an ion's own shell, which colour many such crystals, are missing. Its magnetic order, with its orbitals, has less symmetry than the given structure, and so adds to any difference between polarisations. Domains, or warmth, would average that part out. If p, d or f levels of Tl form a band edge, spin–orbit coupling mixes them, which can brighten a weak or forbidden transition, though not one that parity forbids, and can shrink the spread between polarisations.", "The order of its spins splits polarisations that the given structure makes alike, so the spread of the onsets is unsure, and the birefringence may owe something to that order.", "The remaining notes are on the crystal's structure and ground state.", "A distortion to a lower symmetry strains the crystal by up to 2.8% and shifts atoms by up to 0.07 Å, which is averaged out in the structure that is given.", "Without a U, the gap in r²SCAN of a compound with moments on an open d shell can be several times too narrow."]}, "run_times": {"this_property": ["HSE06 single point with band energies (18 atoms, 32 k-points, bands at 2 k-points, spin-polarised): 1.8 min on 16 vCPUs (Intel Xeon).", "r²SCAN single point with independent-particle optics (18 atoms, 160 k-points, 40-point k-mesh for the optics, 127 bands, k·p interpolation between the k-points, spin-polarised): 1.8 min on 16 vCPUs (Intel Xeon).", "r²SCAN single point with independent-particle optics (18 atoms, 160 k-points, 1 k-point for the optics, 23 empty bands, spin-polarised): 64 s on 16 vCPUs (Intel Xeon).", "Together these used 74 vCPU-minutes."]}}